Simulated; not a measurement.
{"formula": "Li7O2Br3", "space_group": "I4/mmm", "property": "Seebeck coefficient against doping and temperature", "of": {"carriers": "holes"}, "method": {"name": "Boltzmann equation at a constant relaxation time, on r²SCAN's bands with spin–orbit coupling", "program": "The DFT code and BoltzTraP2 26.3.1", "known_error": "In our only tests with gaps over 1 eV in r²SCAN, on three oxides and TiCoSb, whose gaps reach 2.2 eV, it fell short of all 14 measured coefficients, typically by a third. Our checks add no k-points between the lines that a note describes, so a value can occasionally be off by several times what they show, above all where many bands cross near an edge, as in a supercell."}, "notes": ["Each mass is that of one parabolic band with as many holes and the same conductivity or Seebeck coefficient.", "The values without an axis are for grains of all orientations side by side.", "While one sign of carrier conducts, the coefficient depends on how the relaxation time changes with energy, and not on its length. The second set of values has scattering in proportion to the density of states, which in doped crystals missed measurements by more, nearly always falling short, and sometimes had the wrong sign.", "Doping only moves the Fermi level in the static crystal's bands, which is crude at 10²¹ per cm³. Phonon drag and polarons are left out, and whether the crystal can be so doped or so heated isn't calculated.", "The remaining notes are on the crystal's structure and ground state.", "The gap in r²SCAN is typically 20 to 30% too narrow, by our tests."], "caution": "Some of these results are doubtful; see the notes after them.", "values": {"net_doping_per_cm3": [1e+18, 1e+19, 1e+20, 1e+21], "seebeck_coefficient_microvolt_per_K": {"300 K": [704, 506, 309, 133], "600 K": [800, 602, 404, 215], "900 K": [847, 648, 450, 255]}, "seebeck_coefficient_with_scattering_by_density_of_states_microvolt_per_K": {"300 K": [662, 463, 265, 73], "600 K": [738, 539, 341, 150], "900 K": [792, 593, 396, 202]}, "seebeck_coefficient_by_axis_microvolt_per_K": {"a": {"300 K": [704, 506, 309, 130], "600 K": [798, 600, 402, 213], "900 K": [846, 648, 450, 254]}, "c": {"300 K": [703, 505, 310, 149], "600 K": [810, 611, 414, 224], "900 K": [851, 652, 454, 258]}}, "conductivity_over_relaxation_time_1e18_per_ohm_m_s": {"300 K": [0.012, 0.12, 1.2, 10], "600 K": [0.0088, 0.088, 0.87, 8.1], "900 K": [0.0068, 0.068, 0.67, 6.4]}, "conductivity_over_relaxation_time_by_axis_1e18_per_ohm_m_s": {"a": {"300 K": [0.015, 0.15, 1.5, 13], "600 K": [0.011, 0.11, 1.1, 10], "900 K": [0.0085, 0.085, 0.84, 8.0]}, "c": {"300 K": [0.0054, 0.054, 0.53, 4.7], "600 K": [0.0043, 0.043, 0.43, 4.1], "900 K": [0.0034, 0.034, 0.34, 3.3]}}, "fermi_level_below_the_valence_band_top_eV": {"300 K": [-0.16, -0.1, -0.03, 0.05], "600 K": [-0.37, -0.25, -0.13, 0.0], "900 K": [-0.61, -0.43, -0.25, -0.06]}, "conductivity_mass_in_electron_masses": {"300 K": [2.4, 2.4, 2.4, 2.7], "600 K": [3.2, 3.2, 3.2, 3.5], "900 K": [4.2, 4.2, 4.2, 4.4]}, "seebeck_mass_in_electron_masses": {"300 K": [5.1, 5.1, 5.1, 5.2], "600 K": [5.4, 5.4, 5.4, 5.4], "900 K": [5.1, 5.1, 5.1, 5.1]}, "highest_power_factor_over_relaxation_time_1e10_W_per_m_K2_s": {"300 K": 18, "600 K": 37, "900 K": 42}, "doping_at_that_power_factor_per_cm3": {"300 K": 8e+20, "600 K": 1e+21, "900 K": 1e+21}, "seebeck_coefficient_at_that_power_factor_microvolt_per_K": {"300 K": 148, "600 K": 215, "900 K": 255}, "gap_of_these_bands_eV": 5.28}, "structure": {"cell": {"a": 3.931, "c": 21.619}, "sites": [["Li", "2a", 0, 0, 0], ["Li", "4e", 0, 0, 0.1785], ["Li", "8g", 0, 0.5, 0.0923], ["O", "4e", 0, 0, 0.0912], ["Br", "2b", 0, 0, 0.5], ["Br", "4e", 0, 0, 0.3119]], "relaxed_in": "r²SCAN", "starting_structure": "a calculated one from the Materials Project"}, "ground_state": {"method": "r²SCAN", "program": "dft", "energy_above_hull_meV_per_atom": 23, "magnetic_order": "none"}, "notes_on_the_results": {"notes": ["The bands have a gap of 5.28 eV, against a gap of 5.28 eV without spin–orbit coupling.", "Within 0.3 eV of their top, the valence bands have maxima at the zone-boundary point k = (0.5, 0, 0.5) (2 valleys), at the zone-boundary point k = (0.5, 0.5, 0) (2 valleys, 0.04 eV lower), at a point near k = (0.39, 0, 0.01) (4 valleys, 0.10 eV lower), at the zone-boundary point k = (0.5, 0.5, 0.5) (2 valleys, 0.11 eV lower) and further off at other points. Here k is in the reciprocal axes of the conventional cell. Valleys with a barrier of under 15 meV between them count as one. Where two bands cross, the interpolation can make the crossing look like a valley.", "The sums count the calculated bands' states within 1.2 eV of the band edges, with BoltzTraP2's limit on the Fermi function's argument (fd._FD_XMAX) set to 60. For the second set, our script finds the mean squared velocity at each energy in bins of 0.005 meV, on up to eight randomly shifted k-meshes.", "BoltzTraP2 interpolated the bands from 549 k-points that symmetry leaves distinct, and misses further points near the edges by about 1 meV. The crystal's lattice planes lie up to 10.8 Å apart, so each k-point near a band edge was put on a line of 16 across the zone, at right angles to those planes. As a check, the sums were repeated with lines of half as many, and with a Fourier series that is smoother from one line to the next, each time with other random shifts. That changes the given tables of Seebeck coefficients and conductivities by 1% or less, with a coefficient's size taken as at least 86 μV/K and at most 500.", "The highest power factor is sought among the dopings of 10¹⁷ to 10²¹ per cm³ that give the coefficient the carriers' own sign, and leave the Fermi level within 0.5 eV of the gap. At 600 and 900 K it is still rising at one of those limits."]}, "run_times": {"this_property": ["r²SCAN+SOC single point with band energies, 3 runs (12 atoms, 64 k-points): from 6 s (bands at 17 k-points) to 18 s (bands at 120 k-points) on 16 vCPUs (AMD EPYC), summing to 31 s.", "r²SCAN+SOC single point with band energies, 2 runs (12 atoms, 64 k-points): 38 s (bands at 209 k-points) and 42 s (bands at 210 k-points) on 16 vCPUs (Intel Xeon).", "BoltzTraP2, band interpolation and Boltzmann transport, 3 runs (12 atoms, 9 bands): from 15 s (549 irreducible k-points) to 17 s (303 irreducible k-points) on 4 vCPUs (AMD EPYC), summing to 49 s.", "BoltzTraP2, band interpolation and search for valleys (12 atoms, 9 bands, 136 irreducible k-points): 3 s on 4 vCPUs (AMD EPYC).", "Together these used 33 vCPU-minutes."]}}